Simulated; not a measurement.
{"formula": "Ag3MnPd3O8", "space_group": "C2/m", "property": "plasma frequency and Fermi velocity", "method": {"name": "r²SCAN", "program": "The DFT code and BoltzTraP2 26.3.1", "known_error": "In our tests on 28 metals, its plasma frequencies missed the measured ones by 13% in the median and were mostly too high, most of all in the magnets Fe and FeSn, at 1.7 and 2.6 times the measured."}, "notes": ["These are the figures of the magnetic order that is given, and can change much with that order.", "The remaining notes are on the crystal's structure and ground state.", "Without a U, r²SCAN can turn an insulating oxide or halide with moments into a metal.", "r²SCAN can give a metal moments that are too large, or that the real one lacks, and can choose the wrong order."], "caution": "Some of these results are doubtful; see the notes after them.", "structure": {"cell": {"a": 10.971, "b": 5.979, "c": 8.015, "beta": 129.15}, "sites": [["Ag", "2a", 0, 0, 0], ["Ag", "4e", 0.25, 0.25, 0], ["Mn", "2d", 0, 0.5, 0.5], ["Pd", "2c", 0, 0, 0.5], ["Pd", "4f", 0.25, 0.25, 0.5], ["O", "4i", 0.0967, 0, 0.3234], ["O", "4i", 0.414, 0, 0.6449], ["O", "8j", 0.1439, 0.2629, 0.6741]], "relaxed_in": "r²SCAN", "starting_structure": "a calculated one from the Alexandria database"}, "values": {"plasma_frequency_eV": null, "rms_fermi_velocity_1e5_m_per_s": null, "resistivity_times_mean_free_path_1e-16_ohm_m2": null, "spin_polarisation_of_current_percent": null}, "ground_state": {"method": "r²SCAN", "program": "dft", "energy_above_hull_meV_per_atom": 99, "magnetic_order": "ferrimagnetic", "kind_of_order_is_decided_in_this_method": false}, "notes_on_the_results": {"notes": ["BoltzTraP2 interpolated the bands from 826 irreducible k-points. The sums over the Fermi surface are at 300 K, without spin–orbit coupling. The plasma frequency is Drude's, unscreened. All electrons are taken to have one mean free path λ, which isn't calculated. Correlations that make electrons heavier are left out. The figures below failed a check, so they are only a guide, and aren't given as values.", "The plasma frequency is 0.20 eV along [10−1], 0.19 along b and 0.13 at 21° from [101], with a root mean square of 0.18. The root-mean-square velocity is 1.18 × 10⁵ m/s.", "The resistivity times λ is 1700 × 10⁻¹⁶ Ω m² along [10−1], 1900 along b and 3200 at 21° from [101], with a harmonic mean of 2100. A product of over 999 isn't given as a value, since it is only rough, and the k-mesh's noise can make it far too low.", "The mean plasma frequency is 0.14 eV for the majority spin and 0.11 eV for the minority spin, which add in squares. In these sums the two spins have 0.00 and 0.01 states per eV and atom. With one relaxation time, the current's spin polarisation is 27%, in favour of the majority spin.", "With under 0.02 states per eV and atom at the Fermi level the sums are unsure, since the k-meshes may miss or misjudge such small pockets of carriers. The valence and conduction bands overlap by next to nothing, if at all, so the number of carriers depends strongly on the temperature.", "A plasma frequency under 0.2 eV may be mostly the k-mesh's noise.", "The remaining notes are on the crystal's structure and ground state.", "The magnetic order is undecided, since the lowest states are too close to rank with confidence."]}, "run_times": {"this_property": ["r²SCAN single point with band energies, 6 runs (15 atoms, 576 k-points, spin-polarised): from 32 s (bands at 114 k-points) to 54 s (bands at 413 k-points) on 16 vCPUs (AMD EPYC), summing to 4.0 min.", "BoltzTraP2, band interpolation and Boltzmann transport, 3 runs (15 atoms): from 4 s (6 bands, 114 irreducible k-points) to 6 s (6 bands, 826 irreducible k-points) on 4 vCPUs (AMD EPYC), summing to 14 s.", "Together these used 65 vCPU-minutes."]}}